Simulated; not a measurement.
{"formula": "Sr2MgPt4As3", "space_group": "P-4m2", "property": "plasma frequency and Fermi velocity", "method": {"name": "r²SCAN", "program": "The DFT code and BoltzTraP2 26.3.1", "known_error": "In our tests on 28 metals, its plasma frequencies missed the measured ones by 13% in the median and were mostly too high, most of all in the magnets Fe and FeSn, at 1.7 and 2.6 times the measured."}, "notes": ["BoltzTraP2 interpolated the bands from 660 irreducible k-points. The sums over the Fermi surface are at 300 K, without spin–orbit coupling. The plasma frequency is Drude's, unscreened. All electrons are taken to have one mean free path λ, which isn't calculated. Correlations that make electrons heavier are left out."], "values": {"plasma_frequency_eV": 3.87, "rms_fermi_velocity_1e5_m_per_s": 4.87, "resistivity_times_mean_free_path_1e-16_ohm_m2": 16.9, "lowest_plasma_frequency_eV": 3.42, "highest_plasma_frequency_eV": 4.07, "resistivity_times_mean_free_path_along_best_axis_1e-16_ohm_m2": 15.0, "resistivity_times_mean_free_path_along_worst_axis_1e-16_ohm_m2": 22.5}, "structure": {"cell": {"a": 4.375, "c": 10.471}, "sites": [["Sr", "2g", 0, 0.5, 0.258], ["Mg", "1a", 0, 0, 0], ["Pt", "1c", 0.5, 0.5, 0.5], ["Pt", "1d", 0, 0, 0.5], ["Pt", "2g", 0, 0.5, 0.8649], ["As", "1b", 0.5, 0.5, 0], ["As", "2g", 0, 0.5, 0.628]], "relaxed_in": "r²SCAN", "starting_structure": "a calculated one from the Alexandria database"}, "ground_state": {"method": "r²SCAN", "program": "dft", "energy_above_hull_meV_per_atom": 123, "magnetic_order": "none"}, "notes_on_the_results": {"notes": ["The plasma frequency is 4.07 eV in the ab plane and 3.42 along c, with a root mean square of 3.87. On their own k-mesh, these sums have 0.48 states per eV and atom at the Fermi level.", "The resistivity times λ is 15.0 × 10⁻¹⁶ Ω m² in the ab plane and 22.5 along c, with a harmonic mean of 16.9."]}, "run_times": {"this_property": ["r²SCAN single point with band energies (10 atoms, 256 k-points, bands at 50 k-points): 53 s on 4 vCPUs (Intel Xeon).", "r²SCAN single point with band energies, 6 runs (10 atoms, 256 k-points): from 24 s (bands at 252 k-points) to 64 s (bands at 660 k-points) on 16 vCPUs (Intel Xeon), summing to 4.5 min.", "BoltzTraP2, band interpolation and Boltzmann transport, 4 runs (10 atoms, 6 bands): from 3 s (50 irreducible k-points) to 6 s (660 irreducible k-points) on 4 vCPUs (AMD EPYC), summing to 19 s.", "Together these used 77 vCPU-minutes."]}}